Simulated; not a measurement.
{"formula": "AgZnInSe3", "space_group": "Cm", "property": "point defect", "of": {"defect": "Mn on Zn's site"}, "method": {"name": "HSE06 supercell at one k-point, with the atoms held where r²SCAN+rVV10 left them after a search in PBEsol, and corrected for its size", "program": "VASP 6.6.1, with our DFT code for the band gap and the permittivities, and pydefect 0.10.1 for the correction", "known_error": "Twelve levels of V to Ni in five semiconductors, none an oxide or halide, lay 0.2 eV too near the valence band on average and up to 0.75."}, "notes": ["VASP then ran HSE06 on four of the defect's structures and on the perfect cell, with the atoms held. Those are the states that were stable in r²SCAN or might become so, with any other spin that lay lowest in PBEsol but that neither of the two could hold, and the hybrid hasn't tested any other charge. The valence-band top is the perfect cell's highest level, moved by r²SCAN's step from its k-point to the true top, and the gap of 1.0 eV is HSE06's by our DFT code.", "Where Mn has a partly filled d or f shell, its levels are less sure, since its structures and spins come from semilocal functionals, and a hybrid too can misplace such a shell.", "Only the nearest neighbours are listed, so longer bonds may be left out.", "The remaining notes are on the crystal's structure and ground state.", "r²SCAN+rVV10 puts Cu's and Ag's filled d levels too high, so such a compound's gap is typically 0.6 to 1.1 eV too narrow, and can close."], "caution": "Some of these results are doubtful; see the notes after them.", "structure": {"cell": {"a": 13.861, "b": 4.132, "c": 5.985, "beta": 115.6}, "sites": [["Ag", "2a", 0, 0, 0], ["Zn", "2a", 0.3405, 0, 0.3465], ["In", "2a", 0.6696, 0, 0.6629], ["Se", "2a", 0.1792, 0, 0.9424], ["Se", "2a", 0.496, 0, 0.2661], ["Se", "2a", 0.8344, 0, 0.5642]], "relaxed_in": "r²SCAN+rVV10", "starting_structure": "a calculated one, made by putting other elements into a structure from the Materials Project or the Crystallography Open Database and relaxing it with the learned potential PET-OMat"}, "values": {"host_band_gap_eV": 0.95, "stable_charges": [0], "transition_levels": []}, "ground_state": {"method": "r²SCAN+rVV10", "program": "our DFT code", "energy_above_hull_meV_per_atom": 18, "magnetic_order": "none"}, "notes_on_the_results": {"notes": ["Charges from +3 to −1 were calculated, in a supercell of 48 atoms whose images lie 10.2 Å apart. There, at one mean-value k-point, away from Γ, VASP relaxed 28 defect structures with PBEsol, and then, with r²SCAN+rVV10, the best at each charge that the defect held. A relaxation stops, often at its first step in the second functional, once it is predicted to gain under 4 meV more in the first or 8 meV in the second, and that gain is counted. One that runs out of steps may have up to 50 meV left. The size correction (after Kumagai and Oba) uses a static permittivity of 9.7 to 10.5 by axis, from our DFT code's perturbation theory with r²SCAN. That functional gives this crystal a direct gap of only 0.42 eV, so the permittivity is a rough one, from a coarse k-mesh that avoids the points of high symmetry.", "The defect is neutral at every Fermi level, with no level found in the gap. No positive state was found to be stable in the gap (though the crossing (+1/0) lies only 0.36 eV inside the valence band). No negative state was found to be stable in the gap.", "Counting from the valence-band top, the study from r²SCAN+rVV10's energies, in the same gap, has no level in the gap.", "At a charge of 0, with five unpaired electrons and 97% of the atoms' spin on one Mn, it has 4 Se at 2.47 to 2.55 Å, where Zn had 4 Se at 2.40 to 2.48 Å.", "In HSE06 some of the charge is in a band at a charge of +3 and +2, so those are left out."]}, "run_times": {"this_property": ["Our DFT code, r²SCAN single point, 2 runs (6 atoms): 14 s (64 k-points) and 22 s (243 k-points) on 4 vCPUs (AMD EPYC).", "Our DFT code, r²SCAN single point with band energies (6 atoms, 144 k-points, bands at 283 k-points): 15 s on 16 vCPUs (AMD EPYC).", "Our DFT code, r²SCAN single point with band energies, 2 runs (6 atoms): 9 s (135 k-points, bands at 4 k-points) and 14 s (144 k-points, bands at 10 k-points) on 4 vCPUs (AMD EPYC).", "Our DFT code, HSE06 single point with band energies (6 atoms, 135 k-points, bands at 1 k-point): 85 s on 16 vCPUs (AMD EPYC).", "Our DFT code, HSE06 single point (6 atoms, 135 k-points): 72 s on 16 vCPUs (AMD EPYC).", "Our DFT code, r²SCAN DFPT permittivity and Born charges with their ground state (6 atoms, 48 k-points): 2.8 min on 4 vCPUs (AMD EPYC).", "Our DFT code, r²SCAN DFPT Γ-point phonons with their ground state (6 atoms, 48 k-points): 4.2 min on 16 vCPUs (AMD EPYC).", "pydefect, finite-size charge corrections, 33 runs: 2 to 3 s each on 4 vCPUs, summing to 72 s.", "Its runs, timed or not, include those on the perfect crystal, and the semilocal search for the defect's structures."]}}